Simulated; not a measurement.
{"formula": "Hf5In3", "space_group": "P4/mmm", "property": "relaxed structure and formation energy", "method": {"name": "r²SCAN", "program": "dft", "known_error": "On alloys and other crystals with few anions or none in our tests, it missed measured formation enthalpies by 0.05 eV per atom and volumes by 1.5% on average. Its competing phases and elements may have used any of our builds. Put on one zero, their energies agreed within 0.13 meV per atom in nine of ten, but about one magnetic run in fifty ended in another state."}, "notes": ["A learned potential took the relaxation's first steps, and DFT finished it. No distortion of lower symmetry was looked for, except any that an order of spins or orbitals brings, so the crystal may be unstable against one.", "The values with spin–orbit coupling rest on a further run, with no atom moved. All the others leave it out.", "The hull is built from a list of measured and predicted phases of these elements, in the same method. Most of those were relaxed by a learned potential and then loosely by DFT, which in a few left the potential's cell as it was.", "In our tests the cohesive energies of 22 transition metals missed by 0.4 eV per atom on average, and a compound carries its elements' errors in proportion.", "The states at the Fermi level are averaged over about 0.1 eV.", "A label such as Hf1 counts that element's sites, in the structure's order.", "The formation energy is relative to hcp Hf and tetragonal In."], "caution": "Some of these results are doubtful; see the notes after them.", "structure": {"cell": {"a": 3.114, "c": 18.023}, "sites": [["Hf", "1a", 0, 0, 0], ["Hf", "2g", 0, 0, 0.2503], ["Hf", "2h", 0.5, 0.5, 0.3701], ["In", "1b", 0, 0, 0.5], ["In", "2h", 0.5, 0.5, 0.1218]], "relaxed_in": "r²SCAN", "before_relaxation": {"source": "a calculated one from the Alexandria database", "space_group": "P4/mmm", "cell": {"a": 3.117, "c": 18.231}, "sites": [["Hf", "1a", 0, 0, 0], ["Hf", "2g", 0, 0, 0.2505], ["Hf", "2h", 0.5, 0.5, 0.3692], ["In", "1b", 0, 0, 0.5], ["In", "2h", 0.5, 0.5, 0.1219]]}}, "values": {"formation_energy_eV_per_atom": -0.231, "energy_above_hull_meV_per_atom": 0, "cohesive_energy_eV_per_atom": 5.11, "band_gap_eV": 0.0, "states_at_fermi_level_per_eV_per_atom": 0.77, "unenhanced_sommerfeld_coefficient_mJ_per_K2_per_mol_of_atoms": 1.83, "density_g_per_cm3": 11.75, "volume_Å3_per_atom": 21.85, "magnetic_order": "none", "formation_energy_with_spin_orbit_eV_per_atom": -0.233, "band_gap_with_spin_orbit_eV": 0.0, "states_at_fermi_level_with_spin_orbit_per_eV_per_atom": 0.78, "dimensions_of_bonding": 3, "is_polar": false, "nearest_neighbours_Å": {"Hf–Hf": 3.08, "Hf–In": 3.11, "In–In": 3.11}, "neighbours": {"Hf1": "8 In at 3.11 Å and 4 Hf at 3.11 Å [cuboctahedron]", "Hf2": "8 Hf (4 at 3.08 and 4 at 3.11 Å) and 4 In at 3.20 Å [cuboctahedron]", "Hf3": "8 Hf (4 at 3.08 and 4 at 3.11 Å) and 4 In at 3.21 Å [cuboctahedron]", "In1": "4 In at 3.11 Å and 8 Hf at 3.21 Å [cuboctahedron]", "In2": "8 Hf (4 at 3.11 and 4 at 3.20 Å) and 4 In at 3.11 Å [cuboctahedron]"}, "lowest_mixture_of_other_formulas": [{"formula": "Hf2In", "space_group": "I4/mmm", "share_of_atoms": 0.75, "formation_energy_eV_per_atom": -0.22, "structure_is_by_analogy": true}, {"formula": "HfIn", "space_group": "P4/mmm", "share_of_atoms": 0.25, "formation_energy_eV_per_atom": -0.257, "structure_is_by_analogy": true}], "energy_above_that_mixture_meV_per_atom": -1}, "notes_on_the_results": {"notes": ["Learned potentials relaxed some other structures of this formula and put them higher, and DFT didn't calculate them, so one may still be lower. The nearest is in space group P6_3/mcm, and is estimated to lie about 40 meV per atom higher.", "The relaxed crystal is itself among the listed phases, one from Alexandria.", "No lower state came from starting with parallel or opposed spins."]}, "run_times": {"relaxation_and_ground_state": ["The learned potential PET-MAD, first guess at the structure, which DFT may not use (8 atoms): 16 s on 4 vCPUs (AMD EPYC).", "r²SCAN single point, 12 runs: from 11 s (8 atoms, 196 k-points, light settings) to 33 s (8 atoms, 196 k-points, spin-polarised, light settings) on 4 vCPUs (AMD EPYC), summing to 3.9 min.", "r²SCAN single point (16 atoms, 98 k-points, spin-polarised, light settings): 12 s on 16 vCPUs (AMD EPYC).", "r²SCAN relaxation (8 atoms, 242 k-points, 5 steps): 26 s on 4 vCPUs (AMD EPYC).", "r²SCAN single point with band energies (8 atoms, 324 k-points, bands at 151 k-points): 12 s on 16 vCPUs (AMD EPYC).", "r²SCAN single point with density of states (8 atoms, 98 k-points, 784-point k-mesh for the density of states): 17 s on 4 vCPUs (AMD EPYC).", "r²SCAN+SOC single point with density of states (8 atoms, 98 k-points, 784-point k-mesh for the density of states): 21 s on 16 vCPUs (AMD EPYC).", "Together these used 31 vCPU-minutes."]}}